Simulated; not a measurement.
{"formula": "CaBi2O4", "space_group": "C2/m", "property": "electric field gradients and quadrupole couplings", "method": {"name": "r²SCAN", "program": "dft", "known_error": "In our tests on 74 crystals, 83 quadrupole couplings of various elements lay typically 10% from the measured ones, and within 25% four times in five, though small ones can be far off."}, "notes": ["The gradients are for atoms at rest. Vzz is the tensor's principal value of largest size. A coupling is the size of eQVzz/h, for the isotope's tabulated quadrupole moment Q (Stone, IAEA, INDC(NDS)-0833, 2021, and for Bi arXiv:2503.19488). A site's number counts its element's sites in the structure's order. The gradients are calculated with harder PAW data than usual, which can change the gradients at elements other than Bi by about a tenth.", "Spin–orbit coupling is left out, which can move the gradients at and beside Bi. In our tests it moved some heavy elements' by next to nothing, and Bi's in Bi₂Se₃ by over half."], "structure": {"cell": {"a": 11.241, "b": 3.519, "c": 6.653, "beta": 112.82}, "sites": [["Ca", "2a", 0, 0, 0], ["Bi", "4i", 0.2131, 0, 0.7294], ["O", "4i", 0.1831, 0, 0.3236], ["O", "4i", 0.368, 0, 0.0434]], "relaxed_in": "r²SCAN", "starting_structure": "a calculated one from the Alexandria database"}, "values": {"sites": {"Ca": {"Vzz_1e21_V_per_m2": 4.75, "asymmetry": 0.71, "isotope": "43Ca", "quadrupole_coupling_size_MHz": 4.68, "highest_NQR_line_MHz": 0.95}, "Bi": {"Vzz_1e21_V_per_m2": -56.6, "asymmetry": 0.33, "Vzz_axis": "at 27° to its shortest bond (to O)", "isotope": "209Bi", "quadrupole_coupling_size_MHz": 577, "highest_NQR_line_MHz": 95.3}, "O1": {"Vzz_1e21_V_per_m2": -6.57, "asymmetry": 0.64, "isotope": "17O", "quadrupole_coupling_size_MHz": 4.06, "highest_NQR_line_MHz": 1.14}, "O2": {"Vzz_1e21_V_per_m2": 6.35, "asymmetry": 0.14, "isotope": "17O", "quadrupole_coupling_size_MHz": 3.93, "highest_NQR_line_MHz": 1.18}}}, "ground_state": {"method": "r²SCAN", "program": "dft", "energy_above_hull_meV_per_atom": 27, "magnetic_order": "none"}, "notes_on_the_results": {"notes": ["By Löwdin's projections, Bi's p orbital along the axis of Vzz holds 0.70 electrons, and the two across it 0.54 each on average. These counts move charge from anions to cations, so they compare only between sites with like neighbours, and to about 0.03 electron. In our tests an imbalance of under 0.2 electron followed the gradient poorly.", "The remaining notes are on the crystal's structure and ground state.", "The crystal lies 27 meV per atom above another structure of this formula, one from the Materials Project in space group C2/c.", "Without spin–orbit coupling, a wide gap in r²SCAN of an oxide of Bi is typically within about 10% of the measured edge of absorption."]}, "run_times": {"this_property": ["r²SCAN single point with electric field gradients (7 atoms, 384 k-points, 800 eV cutoff): 14 s on 4 vCPUs (AMD EPYC).", "r²SCAN single point (7 atoms, 384 k-points): 10 s on 4 vCPUs (AMD EPYC).", "Together these used 96 vCPU-seconds."]}}